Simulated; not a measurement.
{"material": "amorphous Si₀.₇Ge₀.₃O₂ on 4H-SiC", "family": "amorphous insulators on GaN and silicon carbide", "design": {"channel": "4H-SiC", "host": "Si", "guest": "Ge", "share": 0.3, "nitrogen": 0}, "what": "one cell of amorphous Si₀.₇Ge₀.₃O₂", "formula": "Ge12O80Si28", "method": "Quenched from the melt with the learned potential PET-MAD, which also gave the vibrations, and relaxed with its cell in r²SCAN (our DFT code). The gap with vibrations is from one snapshot, so its difference from the gap at rest is noisy. A gap is at Γ. It passes over one filled level for every 20 anions, and up to as many empty ones that are spread over fewer than ten atoms. The optical permittivity is from r²SCAN in VASP.", "check_against_measurements": {"summary": "Barriers for holes were compared with 18 photoemission values from three groups, mostly of simple oxides on GaN. A change of insulator within one group's values was 0.63 eV off, against 1.03 eV for predicting no change, but among the metal oxides alone it was hardly better than predicting no change. Barriers for electrons failed the same check (1.6 eV off, no better than no change), and oxynitrides, the interface's own dipole and the other properties are unchecked.", "properties": {"barrier for holes": {"bar": "missed, with an error in a change of 0.63 eV, where 0.5 was allowed and predicting no change gives 1.03", "least_change_taken_as_resolved": "0.65 eV"}}, "failed": {"barrier for electrons": "an error in a change of 1.63 eV, against a bar of 0.50 and 1.60 for predicting no change"}}, "known_limit": "Against 12 measured cases on GaN and SiC, ten of this method's conduction edges were within about 0.8 eV, as often high as low. MgO's was about 3 eV too low, and that of an oxide of Al and Ti 1.5 eV too high. So a change in the barrier for electrons between insulators was no better than predicting none.", "caveats": ["By our own rule, a cell is partly crystallised if its cations' strongest Bragg peak is over half a perfect crystal's. Glassy ones have 0.15 to 0.4 of it, and some lie between.", "The hybrid's gaps of these glasses can miss those of real films by about 2 eV either way. Silica's is 9.9 eV against a measured 8.9 (Afanas'ev and Stesmans, 2000), and MgO's barriers on GaN are 2.3 eV for holes and 0.1 for electrons, against a measured 1.2 and 2.8 (Supardan and colleagues, 2019)."], "quench_ps": 13.8, "partly_crystallised": false, "density_g_cm3": 2.613, "optical_permittivity_zz": 2.227, "gap_ev": {"r2scan": 4.986, "hse06": 6.207, "dielectric_dependent_pbe0": 9.161, "dielectric_dependent_pbe0_with_vibrations": 8.908}, "cations": {"Ge": {"anions_around": 4.0, "median_bond_angstrom": 1.746}, "Si": {"anions_around": 4.0, "median_bond_angstrom": 1.617}}, "largest_force_left_ev_angstrom": 0.018, "structure_from_learned_potential": {"lattice_angstrom": [[12.348, 0.0, 0.0], [0.0, 12.348, 0.0], [0.0, 0.0, 12.348]], "sites_fractional": [["O", 0.0072, 0.5841, 0.0186], ["O", 0.0175, 0.5207, 0.4462], ["O", 0.133, 0.4131, 0.2973], ["O", 0.7668, 0.4457, 0.2061], ["Ge", 0.2325, 0.4368, 0.9409], ["O", 0.3203, 0.4154, 0.83], ["Si", 0.2281, 0.3638, 0.5748], ["O", 0.5339, 0.9998, 0.1309], ["Ge", 0.7136, 0.2409, 0.9929], ["O", 0.2788, 0.3437, 0.0369], ["O", 0.5501, 0.4502, 0.2005], ["O", 0.4458, 0.1468, 0.3993], ["Si", 0.5837, 0.3919, 0.4679], ["O", 0.9897, 0.0413, 0.0273], ["Si", 0.8789, 0.4859, 0.7234], ["O", 0.3005, 0.1969, 0.8781], ["Si", 0.5859, 0.3015, 0.7041], ["Ge", 0.0141, 0.9803, 0.6266], ["Ge", 0.351, 0.2849, 0.7803], ["Ge", 0.4689, 0.6896, 0.6568], ["O", 0.4796, 0.8698, 0.9721], ["O", 0.9929, 0.8089, 0.3232], ["Si", 0.1074, 0.184, 0.4917], ["Si", 0.0597, 0.5192, 0.3222], ["O", 0.1692, 0.1612, 0.0378], ["Si", 0.2592, 0.9301, 0.2137], ["O", 0.2026, 0.8334, 0.2832], ["O", 0.9604, 0.5042, 0.2394], ["Ge", 0.9405, 0.8287, 0.4517], ["O", 0.6984, 0.7686, 0.9818], ["O", 0.5917, 0.1686, 0.985], ["Si", 0.8908, 0.4083, 0.1843], ["O", 0.6554, 0.5792, 0.0807], ["O", 0.0452, 0.1298, 0.2091], ["O", 0.2868, 0.3881, 0.4611], ["O", 0.1676, 0.9738, 0.1308], ["Si", 0.7699, 0.0048, 0.358], ["Si", 0.2192, 0.6081, 0.6487], ["O", 0.8347, 0.9225, 0.4404], ["O", 0.6426, 0.5119, 0.4706], ["O", 0.1163, 0.7443, 0.9338], ["O", 0.6447, 0.2903, 0.411], ["Si", 0.8074, 0.2557, 0.752], ["Si", 0.8597, 0.0398, 0.011], ["O", 0.6807, 0.7197, 0.3641], ["O", 0.9709, 0.5423, 0.6511], ["O", 0.671, 0.0762, 0.4105], ["O", 0.0135, 0.1946, 0.4018], ["O", 0.3819, 0.1585, 0.0765], ["O", 0.5565, 0.7942, 0.1679], ["O", 0.2981, 0.2475, 0.2768], ["Si", 0.0927, 0.0765, 0.1003], ["O", 0.8057, 0.1515, 0.0562], ["O", 0.6923, 0.2244, 0.6935], ["O", 0.4836, 0.2411, 0.7581], ["O", 0.4779, 0.4089, 0.3937], ["O", 0.1156, 0.3021, 0.5487], ["O", 0.0449, 0.8811, 0.5337], ["O", 0.6941, 0.5886, 0.8771], ["O", 0.1256, 0.6589, 0.5713], ["Si", 0.9526, 0.1771, 0.2878], ["Si", 0.9808, 0.4707, 0.96], ["O", 0.1216, 0.6337, 0.3033], ["O", 0.5112, 0.6675, 0.9433], ["Si", 0.6379, 0.6523, 0.9745], ["O", 0.0671, 0.7524, 0.1375], ["Ge", 0.6765, 0.7964, 0.2455], ["O", 0.8614, 0.3597, 0.6946], ["O", 0.0313, 0.9929, 0.7704], ["O", 0.0933, 0.4118, 0.9228], ["O", 0.5263, 0.5703, 0.7038], ["O", 0.3591, 0.8768, 0.1481], ["O", 0.5766, 0.1974, 0.2166], ["O", 0.2268, 0.1479, 0.4464], ["O", 0.8558, 0.0887, 0.3031], ["O", 0.9084, 0.2912, 0.2407], ["Si", 0.2191, 0.6758, 0.8931], ["Si", 0.0067, 0.6077, 0.5439], ["Si", 0.4654, 0.4895, 0.2908], ["Si", 0.4821, 0.8839, 0.1039], ["O", 0.553, 0.3553, 0.5893], ["O", 0.9177, 0.4008, 0.054], ["O", 0.7058, 0.9306, 0.272], ["Ge", 0.5872, 0.6389, 0.4317], ["Si", 0.8026, 0.8077, 0.0516], ["O", 0.2461, 0.5734, 0.9727], ["Ge", 0.5188, 0.1355, 0.1019], ["O", 0.8709, 0.9778, 0.6581], ["Ge", 0.6486, 0.5305, 0.7597], ["O", 0.9189, 0.7013, 0.5107], ["O", 0.3421, 0.4738, 0.2513], ["O", 0.8366, 0.0173, 0.8828], ["Ge", 0.5812, 0.1733, 0.3578], ["Si", 0.3203, 0.1416, 0.354], ["O", 0.1916, 0.6319, 0.7737], ["Si", 0.0253, 0.7129, 0.0217], ["O", 0.2962, 0.2812, 0.6512], ["O", 0.7836, 0.278, 0.8785], ["O", 0.7674, 0.5466, 0.686], ["O", 0.6195, 0.3966, 0.7882], ["O", 0.8035, 0.9373, 0.0687], ["O", 0.9127, 0.7717, 0.9922], ["O", 0.4871, 0.6119, 0.3343], ["Si", 0.0976, 0.7566, 0.2635], ["O", 0.5403, 0.721, 0.5382], ["O", 0.3041, 0.0289, 0.2883], ["O", 0.4835, 0.7856, 0.7619], ["Si", 0.4498, 0.7714, 0.8906], ["O", 0.91, 0.4923, 0.8514], ["Si", 0.9037, 0.0363, 0.7737], ["Ge", 0.266, 0.3777, 0.3221], ["O", 0.0729, 0.0975, 0.5806], ["O", 0.3211, 0.7557, 0.8918], ["O", 0.2145, 0.4786, 0.6341], ["Si", 0.2846, 0.2142, 0.0084], ["O", 0.8981, 0.1639, 0.7458], ["O", 0.6671, 0.3635, 0.0435], ["O", 0.7878, 0.7517, 0.1698], ["O", 0.3355, 0.6629, 0.6194], ["Si", 0.6605, 0.4586, 0.1319]]}, "structure_after_r2scan": {"lattice_angstrom": [[12.177, 0.076, -0.138], [0.076, 12.365, 0.105], [-0.138, 0.105, 12.404]], "sites_fractional": [["O", 0.0103, 0.5835, 0.0231], ["O", 0.0096, 0.5238, 0.4483], ["O", 0.1296, 0.4123, 0.3099], ["O", 0.7632, 0.4419, 0.2081], ["Ge", 0.2366, 0.436, 0.9416], ["O", 0.3212, 0.4125, 0.8307], ["Si", 0.2265, 0.3618, 0.5743], ["O", 0.5442, 0.999, 0.1191], ["Ge", 0.7091, 0.2466, 0.9905], ["O", 0.2844, 0.3414, 0.0383], ["O", 0.5428, 0.4522, 0.1921], ["O", 0.4479, 0.146, 0.3998], ["Si", 0.5855, 0.3896, 0.4661], ["O", 0.9861, 0.0432, 0.0263], ["Si", 0.8787, 0.4892, 0.7267], ["O", 0.3033, 0.1942, 0.8828], ["Si", 0.5852, 0.301, 0.7027], ["Ge", 0.0155, 0.9839, 0.6306], ["Ge", 0.3503, 0.2817, 0.7833], ["Ge", 0.4678, 0.6922, 0.6534], ["O", 0.4761, 0.8717, 0.9652], ["O", 0.0035, 0.8135, 0.3273], ["Si", 0.1092, 0.1799, 0.4931], ["Si", 0.0565, 0.5204, 0.3275], ["O", 0.1653, 0.1636, 0.0372], ["Si", 0.2626, 0.9305, 0.2134], ["O", 0.2131, 0.829, 0.2813], ["O", 0.9577, 0.5067, 0.2409], ["Ge", 0.9473, 0.832, 0.4529], ["O", 0.7001, 0.7675, 0.978], ["O", 0.5827, 0.1802, 0.984], ["Si", 0.8901, 0.4091, 0.187], ["O", 0.6562, 0.5828, 0.0829], ["O", 0.0444, 0.1308, 0.2078], ["O", 0.2952, 0.3815, 0.4661], ["O", 0.1656, 0.9742, 0.1324], ["Si", 0.7705, 0.0041, 0.3542], ["Si", 0.2169, 0.6067, 0.6483], ["O", 0.8408, 0.9264, 0.4389], ["O", 0.6429, 0.5095, 0.4693], ["O", 0.1181, 0.7407, 0.9346], ["O", 0.6487, 0.2873, 0.4137], ["Si", 0.8108, 0.2589, 0.7559], ["Si", 0.8544, 0.0401, 0.0083], ["O", 0.6802, 0.716, 0.3612], ["O", 0.9687, 0.546, 0.6533], ["O", 0.672, 0.0728, 0.4091], ["O", 0.0108, 0.1788, 0.4044], ["O", 0.3785, 0.1517, 0.0842], ["O", 0.5587, 0.7937, 0.161], ["O", 0.2934, 0.2471, 0.2792], ["Si", 0.0903, 0.0783, 0.1001], ["O", 0.7984, 0.1503, 0.0537], ["O", 0.6954, 0.2257, 0.6953], ["O", 0.4834, 0.2387, 0.7553], ["O", 0.4804, 0.4054, 0.386], ["O", 0.114, 0.3022, 0.5386], ["O", 0.0482, 0.8844, 0.5407], ["O", 0.6928, 0.5826, 0.8812], ["O", 0.1221, 0.6605, 0.57], ["Si", 0.9517, 0.1741, 0.2873], ["Si", 0.9818, 0.4718, 0.9645], ["O", 0.1234, 0.632, 0.309], ["O", 0.5105, 0.6697, 0.9392], ["Si", 0.6385, 0.6523, 0.9734], ["O", 0.0712, 0.7505, 0.1401], ["Ge", 0.6785, 0.7943, 0.2429], ["O", 0.8636, 0.3633, 0.6988], ["O", 0.0314, 0.9883, 0.7748], ["O", 0.095, 0.412, 0.928], ["O", 0.5223, 0.5716, 0.7049], ["O", 0.3627, 0.8846, 0.1438], ["O", 0.5771, 0.196, 0.217], ["O", 0.229, 0.1429, 0.4483], ["O", 0.8514, 0.0889, 0.2943], ["O", 0.911, 0.2926, 0.2451], ["Si", 0.2201, 0.6728, 0.8894], ["Si", 0.0018, 0.6097, 0.5448], ["Si", 0.4621, 0.4893, 0.2853], ["Si", 0.4847, 0.8864, 0.0961], ["O", 0.5517, 0.3543, 0.5865], ["O", 0.9174, 0.4029, 0.0577], ["O", 0.7057, 0.9274, 0.2717], ["Ge", 0.5854, 0.6368, 0.4285], ["Si", 0.8037, 0.8077, 0.0506], ["O", 0.254, 0.5718, 0.9709], ["Ge", 0.5197, 0.1355, 0.1019], ["O", 0.8702, 0.9906, 0.6563], ["Ge", 0.6459, 0.5291, 0.7626], ["O", 0.9152, 0.7068, 0.5105], ["O", 0.335, 0.4729, 0.2515], ["O", 0.832, 0.0184, 0.8801], ["Ge", 0.5828, 0.1738, 0.3583], ["Si", 0.3202, 0.1395, 0.3548], ["O", 0.1878, 0.6251, 0.7731], ["Si", 0.0291, 0.7118, 0.0241], ["O", 0.2864, 0.2766, 0.6577], ["O", 0.7841, 0.2824, 0.8802], ["O", 0.7636, 0.5488, 0.6888], ["O", 0.6158, 0.3951, 0.7871], ["O", 0.8004, 0.9369, 0.0661], ["O", 0.9153, 0.7734, 0.9931], ["O", 0.4841, 0.6102, 0.3298], ["Si", 0.1043, 0.7556, 0.2658], ["O", 0.5366, 0.718, 0.5329], ["O", 0.3053, 0.0276, 0.2898], ["O", 0.4851, 0.7886, 0.7561], ["Si", 0.4492, 0.7743, 0.8832], ["O", 0.9104, 0.4958, 0.8545], ["Si", 0.9047, 0.0391, 0.7756], ["Ge", 0.2662, 0.3762, 0.328], ["O", 0.0824, 0.0989, 0.5907], ["O", 0.3195, 0.7553, 0.8797], ["O", 0.2132, 0.4781, 0.629], ["Si", 0.2838, 0.2124, 0.0112], ["O", 0.9056, 0.1685, 0.7551], ["O", 0.6663, 0.3701, 0.0391], ["O", 0.7917, 0.7517, 0.1694], ["O", 0.3316, 0.6651, 0.6203], ["Si", 0.6572, 0.4603, 0.1302]]}, "run_times": ["r²SCAN and HSE06 on the channel's crystal in our DFT code (8 atoms): 8 s on 16 vCPUs (Intel Xeon).", "melt, quench and vibrations of the glass with PET-MAD, 6 runs (120 atoms): 1,180 to 2,224 s each on 4 vCPUs (AMD EPYC, Intel Xeon).", "r²SCAN relaxation of the glass in our DFT code, 6 runs (120 atoms): 95 to 246 s each on 16 vCPUs (AMD EPYC, Intel Xeon).", "levels of the glass in our DFT code, once with HSE06 and twice with dielectric-dependent PBE0, 6 runs (120 atoms): 286 to 622 s each on 16 vCPUs (AMD EPYC).", "melt and quench of the insulator on the channel with PET-MAD, 10 runs (288 atoms): 823 to 2,573 s each on 16 vCPUs (AMD EPYC, Intel Xeon).", "r²SCAN relaxation of the stack in our DFT code, 10 runs (384 atoms): 162 to 491 s each on 16 vCPUs (AMD EPYC, Intel Xeon)."]}